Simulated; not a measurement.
{"formula": "BaMgSe2", "space_group": "Pnma", "property": "refractive index and optical absorption", "method": {"name": "r²SCAN+rVV10 by independent particles, moved to HSE06's gap, without excitons, local fields, phonons or spin–orbit coupling", "program": "dft", "known_error": "In our tests on 54 crystals with direct gaps over 1.2 eV, it missed the refractive index measured below the gap by 3% on average, while Abbe numbers were about a quarter too high, and absorption near the edge was often only half the measured."}, "notes": ["The onsets share the error of HSE06's gap. In our tests on 150 semiconductors to which it gave 1 to 4 eV, HSE06 missed the measured gap by 0.3 eV on average, and was up to about 1 eV too narrow in ionic ones.", "The remaining notes are on the crystal's structure and ground state.", "The gap in r²SCAN+rVV10 is typically 20 to 30% too narrow, by our tests."], "caution": "Some of these results are doubtful; see the notes after them.", "structure": {"cell": {"a": 7.407, "b": 4.364, "c": 13.894}, "sites": [["Ba", "4c", 0.1197, 0.25, 0.1394], ["Mg", "4c", 0.4067, 0.25, 0.8904], ["Se", "4c", 0.1307, 0.25, 0.7527], ["Se", "4c", 0.2111, 0.25, 0.4756]], "relaxed_in": "r²SCAN+rVV10", "starting_structure": "a calculated one from the Alexandria database"}, "values": {"refractive_index_at_long_wavelengths": 2.29, "electronic_permittivity": 5.26, "refractive_index_at_589_nm": 2.41, "refractive_index_at_589_nm_by_polarisation": {"along a": 2.44, "along b": 2.4, "along c": 2.4}, "birefringence_at_long_wavelengths": 0.029, "birefringence_at_589_nm": 0.042, "abbe_number": null, "onset_of_direct_absorption_at_1_per_μm_eV": 3.39, "onset_above_band_gap_eV": 0.87, "onset_of_direct_absorption_at_10_per_μm_eV": 3.94, "direct_absorption_at_589_nm_per_μm": 0, "efficiency_of_an_ideal_solar_cell_0.5_μm_thick_by_direct_absorption_percent": 2.9}, "ground_state": {"method": "r²SCAN+rVV10", "program": "dft", "energy_above_hull_meV_per_atom": 24, "magnetic_order": "none"}, "notes_on_the_results": {"notes": ["Every transition is moved up by 0.46 eV, which makes the least direct gap 2.52 eV, as in HSE06. That is also its band gap.", "The transition across r²SCAN+rVV10's least direct gap, at Γ, is forbidden or nearly so: its Kane energy 2|p|²/m is under 0.01 eV. The first transition at that point whose mean Kane energy is 1 eV or more lies 0.84 eV higher.", "Direct absorption that is under 1 per μm, but can still matter in a thick piece, begins at the least direct gap of 2.52 eV.", "Some polarisation reaches 1 per μm at 3.04 eV, but from 3.13 to 3.35 eV none does, and only at 3.60 eV do they all. By axis, it is first reached at 3.04 eV along a, 3.60 eV along b and 3.39 eV along c. In between, the strongest absorption falls back to 0.70 per μm, at 3.32 eV.", "Up to 10 eV, the mean ε₂, smoothed by 0.1 eV, has a peak of 9.4 at 6.5 eV.", "The mean index rises by 0.1023 from 656 to 486 nm, for an Abbe number of 13.8, which doesn't count, since the crystal absorbs at or near those wavelengths.", "Sunlight (AM1.5G) offers 5.9 mA/cm² above the band gap of 2.52 eV, of which a film 500 nm thick on a mirror, with no reflection at its front, absorbs 1.4. With only the radiative loss of a perfect absorber with that gap, a film's efficiency would be 2.9%.", "A weaker band lies below the main absorption, and the onset at 1 per μm may be either's."]}, "run_times": {"this_property": ["HSE06 single point with band energies (16 atoms, 30 k-points, bands at 2 k-points): 30 s on 16 vCPUs (AMD EPYC).", "r²SCAN+rVV10 single point with independent-particle optics (16 atoms, 48 k-points, 24-point k-mesh for the optics, 204 bands, k·p interpolation between the k-points): 2.2 min on 4 vCPUs (AMD EPYC).", "r²SCAN+rVV10 single point with independent-particle optics (16 atoms, 48 k-points, 1 k-point for the optics, 50 empty bands): 52 s on 4 vCPUs (AMD EPYC).", "Together these used 20 vCPU-minutes."]}}